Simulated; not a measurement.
{"formula": "C17H10Br2O4S", "space_group": "P-1", "property": "effective masses", "method": {"name": "r²SCAN+rVV10 without spin–orbit coupling or phonons, as the bare bands' conductivity masses, averaged over each edge's carriers at 300 K", "program": "The DFT code and BoltzTraP2 26.3.1"}, "notes": ["A carrier's mass is the harmonic mean over directions.", "The distance to the next band is the least at one k-point, among the states within 0.1 eV of the edge.", "A density-of-states mass gives the effective density of states at 300 K, and can lie under the conductivity mass where a band isn't parabolic.", "Values are capped at 50 mₑ. A heavier mass is only rough, and the interpolation's noise can make it far too light.", "Coordinates of k are in the reciprocal axes of the conventional cell.", "The remaining notes are on the crystal's structure and ground state.", "In a crystal of molecules, the gap in r²SCAN+rVV10 was typically 35 to 45% narrower than by G₀W₀ in our tests."], "structure": {"cell": {"a": 6.786, "b": 10.221, "c": 11.558, "alpha": 89.95, "beta": 99.71, "gamma": 97.39}, "sites": [["C", "2i", 0.0144, 0.2092, 0.4775], ["C", "2i", 0.0396, 0.121, 0.3821], ["C", "2i", 0.0792, 0.9508, 0.1999], ["C", "2i", 0.0882, 0.9833, 0.8102], ["C", "2i", 0.1048, 0.8981, 0.7195], ["C", "2i", 0.1135, 0.5929, 0.3636], ["C", "2i", 0.1673, 0.7253, 0.548], ["C", "2i", 0.2094, 0.0548, 0.3907], ["C", "2i", 0.2184, 0.6298, 0.4701], ["C", "2i", 0.2278, 0.972, 0.3002], ["C", "2i", 0.2322, 0.6066, 0.0797], ["C", "2i", 0.2963, 0.7518, 0.652], ["C", "2i", 0.3308, 0.5585, 0.1834], ["C", "2i", 0.3435, 0.676, 0.0038], ["C", "2i", 0.3482, 0.3517, 0.8626], ["C", "2i", 0.4478, 0.3044, 0.966], ["C", "2i", 0.46, 0.4204, 0.7869], ["H", "2i", -0.0193, 0.6352, 0.3244], ["H", "2i", 0.0693, 0.589, 0.0568], ["H", "2i", 0.0962, 0.8845, 0.1301], ["H", "2i", 0.2059, 0.9969, 0.8868], ["H", "2i", 0.1854, 0.3342, 0.8415], ["H", "2i", 0.268, 0.7113, 0.9221], ["H", "2i", 0.3234, 0.0713, 0.4688], ["H", "2i", 0.3533, 0.5845, 0.5023], ["H", "2i", 0.385, 0.4562, 0.705], ["H", "2i", 0.4342, 0.7075, 0.6752], ["O", "2i", 0.0059, 0.4051, 0.2104], ["O", "2i", 0.1362, 0.225, 0.5697], ["O", "2i", 0.2713, 0.8339, 0.7354], ["O", "2i", 0.3221, 0.3977, 0.3568], ["S", "2i", 0.1876, 0.4724, 0.2806], ["Br", "2i", 0.2925, 0.2102, 0.0684], ["Br", "2i", 0.4604, 0.8853, 0.3117]], "relaxed_in": "r²SCAN+rVV10", "starting_structure": "a measured one from the Crystallography Open Database"}, "values": {"electron_mass_mₑ": 7.1, "electron_masses_by_direction_mₑ": {"at 7° from [10−1]": 4.0, "at 21° from [1−11]": 8.1, "at 24° from [111]": 21}, "electron_density_of_states_mass_mₑ": 8.4, "effective_density_of_conduction_states_at_300_K_per_cm3": 6.1e+20, "conduction_bottom_at": "near k = (0.4, −0.22, 0.23)", "distance_to_the_next_conduction_band_eV": 0.01, "hole_mass_mₑ": 21, "hole_masses_by_direction_mₑ": {"at 18° from [1−1−1]": 10, "at 9° from [110]": 32, "at 12° from [101]": "over 50"}, "hole_density_of_states_mass_mₑ": 14, "effective_density_of_valence_states_at_300_K_per_cm3": 1.3e+21, "valence_top_at": "zone-boundary point k = (0.5, 0, −0.5)", "distance_to_the_next_valence_band_eV": 0.01}, "ground_state": {"method": "r²SCAN+rVV10", "program": "dft", "energy_above_hull_meV_per_atom": 307, "magnetic_order": "none"}, "notes_on_the_results": {"notes": ["The conduction band comes within 0.02 eV of its bottom at the zone-boundary point k = (0.5, 0, −0.5) too.", "Holes, whose edge lies at the zone-boundary point k = (0.5, 0, −0.5): 10.3 mₑ at 18° from [1−1−1], 31.8 at 9° from [110] and 68 at 12° from [101], with a harmonic mean of 21.0. Their density-of-states mass, with all bands and valleys, is 13.9 mₑ. At the edge's own wavevector, the next band lies 0.21 eV lower. Among the states within 0.1 eV of the edge, that vertical distance falls to about 0.01 eV.", "The remaining notes are on the crystal's structure and ground state.", "Its volume ends 6% smaller than in the measured structure from which it began. The calculation leaves out thermal and zero-point expansion."], "on_the_method": {"known_error": "We have no test on crystals of molecules or on bands as narrow as its electrons' and holes', whose masses depend strongly on the functional, and whose real carriers often hop as small polarons."}}, "run_times": {"this_property": ["r²SCAN+rVV10 single point with band energies, 6 runs (68 atoms, 16 k-points): from 16 s (bands at 38 k-points) to 2.3 min (bands at 320 k-points) on 16 vCPUs, summing to 7.9 min.", "BoltzTraP2, band interpolation and Boltzmann transport (68 atoms, 10 bands, 406 irreducible k-points): 4 s on 4 vCPUs (Intel Xeon).", "Together these used 2.1 vCPU-hours."]}}